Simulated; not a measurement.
{"formula": "Cs2CuCdCl6", "space_group": "I4/mmm", "property": "altermagnetism and spin splitting", "method": {"name": "r²SCAN+U+rVV10 (U = 3 eV on Cu)", "program": "dft", "known_error": "Its classing of a given order agreed with a second analysis for all 137 antiferromagnets in our tests, so it is as sure as the calculated order and structure."}, "notes": ["The remaining notes are on the crystal's structure and ground state.", "In our tests on five chlorides and bromides, the gap in r²SCAN with a U was up to 1.5 eV too narrow.", "r²SCAN+U+rVV10 can choose the wrong magnetic order, or give one to a crystal that really has none."], "values": {"is_altermagnet": false, "largest_spin_moment_within_a_sphere_μB": 0.57}, "structure": {"cell": {"a": 7.109, "c": 10.62}, "sites": [["Cs", "4d", 0, 0.5, 0.25], ["Cu", "2a", 0, 0, 0], ["Cd", "2b", 0, 0, 0.5], ["Cl", "4e", 0, 0, 0.2681], ["Cl", "8h", 0.2295, 0.2295, 0]], "relaxed_in": "r²SCAN+U+rVV10 (U = 3 eV on Cu)", "starting_structure": "a calculated one from the Alexandria database"}, "ground_state": {"method": "r²SCAN+U+rVV10", "program": "dft", "energy_above_hull_meV_per_atom": 17, "magnetic_order": "antiferromagnetic"}, "notes_on_the_results": {"notes": ["In the calculated order, spins are opposed in all of the Cu–Cu pairs at 7.11 Å and in half at 7.31 Å. The real crystal's pattern can be another.", "It isn't an altermagnet, since a translation takes one spin's atoms to the other's, which makes the two spins' bands the same at every k-point. None of the orders that were searched is one."]}}